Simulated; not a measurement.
{"formula": "NbS3", "space_group": "P2_1/m", "property": "band gap", "method": {"name": "HSE06, without phonons or spin–orbit coupling", "program": "dft", "known_error": "In our tests HSE06 closed several narrow gaps, of up to 0.3 eV, and an optical one of 0.75 eV. A zero can also be false where the real crystal has a lower symmetry."}, "notes": ["The calculation keeps the crystal's symmetry, so it could miss a gap that needs orbitals or charges to order, or atoms to pair."], "structure": {"cell": {"a": 9.588, "b": 3.356, "c": 14.762, "beta": 107.65}, "sites": [["Nb", "2e", 0.024, 0.25, 0.3814], ["Nb", "2e", 0.3384, 0.25, 0.0404], ["Nb", "2e", 0.3949, 0.25, 0.7036], ["S", "2e", 0.1275, 0.25, 0.5645], ["S", "2e", 0.4038, 0.25, 0.2235], ["S", "2e", 0.461, 0.25, 0.9053], ["S", "2e", 0.5835, 0.25, 0.4143], ["S", "2e", 0.7713, 0.25, 0.2527], ["S", "2e", 0.7721, 0.25, 0.6016], ["S", "2e", 0.8272, 0.25, 0.0691], ["S", "2e", 0.8404, 0.25, 0.9321], ["S", "2e", 0.9322, 0.25, 0.7342]], "relaxed_in": "r²SCAN+rVV10", "starting_structure": "a calculated one from the Materials Project"}, "values": {"band_gap_eV": 0.0}, "measured": ["Measured: band gap 0.38 eV (type II, Peierls gap 2Δ of the charge-density-wave state)."], "ground_state": {"method": "r²SCAN+rVV10", "program": "dft", "energy_above_hull_meV_per_atom": 0, "band_gap_eV": 0.0, "magnetic_order": "none"}, "run_times": {"this_property": ["HSE06 single point with band energies (24 atoms, 30 k-points, bands at 5 k-points): 7.1 min on 16 vCPUs (AMD EPYC).", "HSE06 single point (24 atoms, 30 k-points): 3.3 min on 16 vCPUs (Intel Xeon).", "Together these used 2.8 vCPU-hours."]}}